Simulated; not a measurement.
{"formula": "La6Sb3As2Se", "space_group": "C2/m", "property": "relaxed structure and formation energy", "method": {"name": "r²SCAN+rVV10", "program": "dft"}, "notes": ["A learned potential took the relaxation's first steps, and DFT finished it. No distortion of lower symmetry was looked for, except any that an order of spins or orbitals brings, so the crystal may be unstable against one.", "The values with spin–orbit coupling rest on a further run, with no atom moved. All the others leave it out.", "The hull is built from a list of measured and predicted phases of these elements, in the same method. Most of those were relaxed by a learned potential and then loosely by DFT, which in a few left the potential's cell as it was.", "The states at the Fermi level are averaged over about 0.1 eV.", "A label such as La1 counts that element's sites, in the structure's order.", "The formation energy is relative to double hcp La, rhombohedral Sb, grey As and trigonal Se.", "Our list of phases has no other structure of this formula, so none was compared."], "structure": {"cell": {"a": 19.536, "b": 4.477, "c": 8.972, "beta": 103.35}, "sites": [["La", "4i", 0.166, 0, 0.5936], ["La", "4i", 0.1702, 0, 0.0754], ["La", "4i", 0.496, 0, 0.2519], ["Sb", "2a", 0, 0, 0], ["Sb", "4i", 0.3349, 0, 0.6661], ["As", "4i", 0.334, 0, 0.1681], ["Se", "2c", 0, 0, 0.5]], "relaxed_in": "r²SCAN+rVV10", "before_relaxation": {"source": "a calculated one from the Alexandria database", "space_group": "C2/m", "cell": {"a": 19.58, "b": 4.487, "c": 8.997, "beta": 103.4}, "sites": [["La", "4i", 0.1658, 0, 0.5935], ["La", "4i", 0.1702, 0, 0.0749], ["La", "4i", 0.4959, 0, 0.2523], ["Sb", "2a", 0, 0, 0], ["Sb", "4i", 0.3348, 0, 0.6664], ["As", "4i", 0.3339, 0, 0.1682], ["Se", "2c", 0, 0, 0.5]]}}, "values": {"formation_energy_eV_per_atom": -1.76, "energy_above_hull_meV_per_atom": 19, "cohesive_energy_eV_per_atom": 5.31, "band_gap_eV": 0.0, "states_at_fermi_level_per_eV_per_atom": 0.22, "unenhanced_sommerfeld_coefficient_mJ_per_K2_per_mol_of_atoms": 0.53, "density_g_per_cm3": 6.21, "volume_Å3_per_atom": 31.81, "magnetic_order": "none", "formation_energy_with_spin_orbit_eV_per_atom": -1.763, "band_gap_with_spin_orbit_eV": 0.0, "states_at_fermi_level_with_spin_orbit_per_eV_per_atom": 0.22, "dimensions_of_bonding": 3, "is_polar": false, "nearest_neighbours_Å": {"La–As": 3.08, "La–Se": 3.15, "La–Sb": 3.19}, "neighbours": {"La1": "2 As at 3.10 Å, 1 Se at 3.16 Å and 3 Sb (1 at 3.21 and 2 at 3.23 Å)", "La2": "3 As (1 at 3.11 and 2 at 3.12 Å) and 3 Sb at 3.24 Å", "La3": "1 As at 3.08 Å, 2 Se at 3.15 Å and 3 Sb (2 at 3.19 and 1 at 3.21 Å)", "Sb1 and Sb2": "6 La at 3.19 to 3.24 Å [octahedron]", "As": "6 La at 3.08 to 3.12 Å [AsLa₆ octahedron]", "Se": "6 La (4 at 3.15 and 2 at 3.16 Å) [SeLa₆ octahedron]"}, "lowest_mixture_of_other_formulas": [{"formula": "LaSb", "space_group": "Fm-3m", "share_of_atoms": 0.5, "formation_energy_eV_per_atom": -1.52, "structure_is_from": "the Materials Project"}, {"formula": "La3As2Se", "space_group": "Immm", "share_of_atoms": 0.5, "formation_energy_eV_per_atom": -2.037, "structure_is_from": "Alexandria"}], "energy_above_that_mixture_meV_per_atom": 19}, "notes_on_the_results": {"notes": ["Through its 2 As and 1 Se, La1 shares edges with 3 La, and corners with 9 La (La–As/Se–La 91 to 180°). Through its 3 As, La2 shares edges with 3 La, and corners with 9 La (La–As–La 91 to 179°). Through its 1 As and 2 Se, La3 shares edges with 3 La, and corners with 9 La (La–As/Se–La 91 to 180°). That count leaves out Sb.", "No lower state came from starting with parallel spins."], "on_the_method": {"known_error": "On compounds with a large volume per atom in our tests, it missed measured formation enthalpies by 0.06 eV per atom and volumes by 1.7% on average. Its competing phases and elements may have used any of our builds. Put on one zero, their energies agreed within 0.13 meV per atom in nine of ten, but about one magnetic run in fifty ended in another state."}}, "run_times": {"relaxation_and_ground_state": ["The learned potential PET-MAD, first guess at the structure, which DFT may not use (12 atoms): 12 s on 4 vCPUs (Intel Xeon).", "r²SCAN+rVV10 single point (12 atoms, 24 k-points, spin-polarised): 25 s on 4 vCPUs (AMD EPYC).", "r²SCAN+rVV10 single point, 4 runs (12 atoms): from 10 s (96 k-points, light settings) to 18 s (270 k-points) on 16 vCPUs (AMD EPYC), summing to 56 s.", "r²SCAN+rVV10 relaxation (12 atoms, 108 k-points, 5 steps): 18 s on 16 vCPUs (AMD EPYC).", "r²SCAN+rVV10 single point with band energies (12 atoms, 135 k-points, bands at 196 k-points): 17 s on 16 vCPUs (AMD EPYC).", "r²SCAN+rVV10 single point with density of states (12 atoms, 80 k-points, 640-point k-mesh for the density of states): 32 s on 16 vCPUs (AMD EPYC).", "r²SCAN+rVV10+SOC single point with density of states (12 atoms, 80 k-points, 640-point k-mesh for the density of states): 2.0 min on 16 vCPUs (AMD EPYC).", "Together these used 67 vCPU-minutes."]}}